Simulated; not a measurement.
{"formula": "MnPaReO6", "space_group": "P-31c", "property": "magnetic ground state among collinear orders", "method": {"name": "r²SCAN+U (U = 1.7 eV on Mn)", "program": "dft", "known_error": "On oxides and halides with a U in our tests, it told rightly whether a magnet has a net moment or is an antiferromagnet in 158 of 184, missed measured ordered moments by 0.3 μB on average, and gave an order to 10 of 11 that really have none."}, "notes": ["The moments are spins alone, and a site's is that within a sphere whose radius is about 0.4 of its atom's shortest bond. That holds only a third to three quarters of a 4d or 5d ion's spin.", "The values with spin–orbit coupling rest on a further run, with no atom moved and the spins started along c. All the others leave it out.", "Few compounds of Pa have been made, so a missing competing phase is likelier than usual.", "The magnetic orders were compared without spin–orbit coupling, which is strong on Re, and can change which is lowest."], "caution": "Some of these results are doubtful; see the notes after them.", "structure": {"cell": {"a": 5.444, "c": 8.973}, "sites": [["Mn", "2b", 0, 0, 0], ["Pa", "2c", "1/3", "2/3", 0.25], ["Re", "2d", "2/3", "1/3", 0.25], ["O", "12i", 0.031, 0.3615, 0.6313]], "relaxed_in": "r²SCAN+U (U = 1.7 eV on Mn)", "starting_structure": "a calculated one from the Alexandria database"}, "values": {"magnetic_order": "ferrimagnetic", "kind_of_order_is_decided_in_this_method": false, "net_moment_μB_per_formula_unit": 3.0, "magnetisation_T": 0.3, "site_moments_μB": {"Mn": 4.22, "Pa": -0.08, "Re": -0.76, "O": [-0.03, -0.06]}, "with_spin_orbit": {"sizes_of_spin_moments_μB": {"Mn": 4.22, "Re": 0.74}, "net_spin_moment_μB_per_formula_unit": 3.06}, "without_it_on_the_same_k_points": {"sizes_of_spin_moments_μB": {"Mn": 4.22, "Re": 0.76}, "net_spin_moment_μB_per_formula_unit": 3.0}, "list_of_orders": [{"order": "the ground state's order (spins opposed in all of the Mn–Re pairs at 3.86 Å and none of the Re–Re pairs at 5.44 Å)", "energy_meV_per_magnetic_atom": -21}, {"order": "spins opposed in half of the Mn–Re pairs at 3.86 Å and none of the Re–Re pairs at 5.44 Å", "energy_meV_per_magnetic_atom": -17.0}, {"order": "spins opposed in half of the Mn–Re pairs at 3.86 Å and 1/3 of the Re–Re pairs at 5.44 Å", "energy_meV_per_magnetic_atom": -3.9}, {"order": "parallel spins (0.9 μB on Re)", "energy_meV_per_magnetic_atom": 0}]}, "ground_state": {"method": "r²SCAN+U", "program": "dft", "energy_above_hull_meV_per_atom": 159}, "notes_on_the_results": {"notes": ["By their coarse meshes of k-points, the list's energies can be several meV off.", "The magnetic order is undecided, since the states that were compared may fill their orbitals differently. The values are for the one that ends lowest. Spins are opposed in all of the Mn–Re pairs at 3.86 Å and in none of the Mn–Mn pairs at 4.49 Å.", "This is the lowest state found from 12 collinear starts. The list's distances and energies, per Mn or Re atom, are from rougher runs with fewer k-points, on the structure relaxed from parallel spins. With the two compared states relaxed and with the full k-points, this state lies 62 meV per Mn or Re atom below parallel spins. The list leaves out further states, from −2.8 up.", "The starting structure's symmetry leaves electrons in a partly filled degenerate level, which this order's lower symmetry splits. Parallel spins weren't found with it split alike, so the difference between the two isn't a coupling of spins alone.", "This order would keep the crystal's symmetry, but gains by a distortion that changes it, to which another order led.", "A distortion to a lower symmetry strains the crystal by up to 0.6% and shifts atoms by up to 0.05 Å, which is averaged out in the structure that is given. Before that averaging, Mn has 6 O at 2.17 to 2.30 Å; Re has 6 O (2 at 1.93, 2 at 1.95 and 2 at 2.02 Å).", "The electrons with a U may settle in several states, and this is the lowest that a search found in this cell.", "The crystal has moments on Re, which has no U, and in our tests on such compounds the gap in r²SCAN+U was typically a third of HSE06's."]}}